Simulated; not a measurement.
{"series": "Binding of L, with a charge of −2, to give Ca(II) with 1 × L, at a net charge of 0", "what_changes": "the ligand L", "about": "These values are gathered from the members' own records, and the series may have further members that aren't given here. A pair of members is compared in the methods that have both. The methods disagree on it if two put it in opposite orders, each by more than any stated margin, and it's otherwise too close to tell if one is within that margin. Signs are counted likewise. A percentage is null where the mean size is within the margin. Agreement between methods doesn't show that they're right.", "quantities": [{"quantity": "log₁₀ K of binding, with 12 outer waters", "methods_and_checks": ["Single points in def2-TZVPD and SMD water, with any CCSD(T) in a local approximation (DLPNO) and near its basis limit, on B3LYP-D4's structures and vibrations of the lowest forms that a learned potential proposed, at 25 °C. Any CCSD(T) has ωB97M-V's outer waters. All methods share their arrangements, which scatter by about 6 kJ/mol a solute, so small differences between members may be chance. Against 553 binding constants that were measured, or follow from measured constants, ωB97M-V's values with 12 outer waters were 2.5 powers of ten off on average (50% of their mean size), with a mean error of +1.8. The other methods' average misses were: PBE0-D3(BJ) 3.3, r²SCAN-D4 2.9, CCSD(T) 2.5 (on 131). Between like-charged cases that differ only in the ion or the ligand, the 2741 changes were off by 67% of their measured mean size, and 92% of the 1754 of a power of ten or more had the right sign. Within one oxidation state, the 2708 changes were off by 67% of their measured mean size, and 92% of the 1736 of a power of ten or more had the right sign. The check of ωB97M-V, whose marks were 2 powers of ten, 50% and 85%, was missed."], "members": [{"member": "1-hydroxyethane-1,1-diphosphonate, as C₂H₆O₇P₂²⁻", "note": "[Ca(H₂O)₈]²⁺ + C₂H₆O₇P₂²⁻ ⇌ [Ca(C₂H₆O₇P₂)(H₂O)₅] + 3 H₂O.", "ωB97M-V": 6.1, "PBE0-D3(BJ)": 9.2, "r²SCAN-D4": 6.3}, {"member": "L-tartrate, as C₄H₄O₆²⁻", "note": "[Ca(H₂O)₈]²⁺ + C₄H₄O₆²⁻ ⇌ [Ca(C₄H₄O₆)(H₂O)₅] + 3 H₂O.", "ωB97M-V": 6.5, "PBE0-D3(BJ)": 8.9, "r²SCAN-D4": 7.6}, {"member": "catecholate, as C₆H₄O₂²⁻", "note": "[Ca(H₂O)₈]²⁺ + C₆H₄O₂²⁻ ⇌ [Ca(C₆H₄O₂)(H₂O)₆] + 2 H₂O.", "ωB97M-V": 6.8, "PBE0-D3(BJ)": 8.1, "r²SCAN-D4": 6.4}, {"member": "malonate, as C₃H₂O₄²⁻", "note": "[Ca(H₂O)₈]²⁺ + C₃H₂O₄²⁻ ⇌ [Ca(C₃H₂O₄)(H₂O)₇] + H₂O.", "ωB97M-V": 3.4, "PBE0-D3(BJ)": 4.8, "r²SCAN-D4": 3.8}, {"member": "oxalate, as C₂O₄²⁻", "note": "[Ca(H₂O)₈]²⁺ + C₂O₄²⁻ ⇌ [Ca(C₂O₄)(H₂O)₆] + 2 H₂O.", "ωB97M-V": 5.5, "PBE0-D3(BJ)": 5.9, "r²SCAN-D4": 5.1}, {"member": "phosphate, as HPO₄²⁻", "note": "[Ca(H₂O)₈]²⁺ + HPO₄²⁻ ⇌ [Ca(HPO₄)(H₂O)₇] + H₂O.", "ωB97M-V": 5.2, "PBE0-D3(BJ)": 6.1, "r²SCAN-D4": 5.1}, {"member": "sulfate, as SO₄²⁻", "note": "[Ca(H₂O)₈]²⁺ + SO₄²⁻ ⇌ [Ca(SO₄)(H₂O)₇] + H₂O.", "ωB97M-V": 4.0, "PBE0-D3(BJ)": 5.7, "r²SCAN-D4": 4.7}], "agreement": {"margin": 0.5, "all methods": {"on_each_member's_sign": {"agree": 7, "disagree": 0}, "on_each_pair's_order": {"agree": 15, "disagree": 1, "too_close_to_tell": 5}}, "PBE0-D3(BJ) against ωB97M-V": {"on_each_member's_sign": {"agree": 7, "disagree": 0}, "on_each_pair's_order": {"agree": 15, "disagree": 1, "too_close_to_tell": 5}, "mean_difference": 1.6, "mean_absolute_difference_as_percent_of_the_mean_size": 29.9, "mean_absolute_difference_in_changes_between_members_as_percent_of_their_mean_size": 71.4}, "r²SCAN-D4 against ωB97M-V": {"on_each_member's_sign": {"agree": 7, "disagree": 0}, "on_each_pair's_order": {"agree": 15, "disagree": 0, "too_close_to_tell": 6}, "mean_difference": 0.214, "mean_absolute_difference_as_percent_of_the_mean_size": 8.8, "mean_absolute_difference_in_changes_between_members_as_percent_of_their_mean_size": 44.7}}}, {"quantity": "log₁₀ K of binding, with no outer waters", "methods_and_checks": ["Single points in def2-TZVPD and SMD water, with any CCSD(T) in a local approximation (DLPNO) and near its basis limit, on B3LYP-D4's structures and vibrations of the lowest forms that a learned potential proposed, at 25 °C. Each species' form was chosen by ωB97M-V, allowing for outer waters, and so needn't be its lowest without them, or in another method. Against 553 binding constants that were measured, or follow from measured constants, ωB97M-V's values with no outer waters were 9.3 powers of ten off on average (185% of their mean size), with a mean error of +9.3. The other methods' average misses were: PBE0-D3(BJ) 10.0, r²SCAN-D4 10.1, LC-ωPBE-D3(BJ) 10.4, CCSD(T) 9.1 (on 188). Between like-charged cases that differ only in the ion or the ligand, the 2741 changes were off by 121% of their measured mean size, and 93% of the 1754 of a power of ten or more had the right sign. Within one oxidation state, the 2708 changes were off by 120% of their measured mean size, and 93% of the 1736 of a power of ten or more had the right sign. The check of ωB97M-V, whose marks were 2 powers of ten, 50% and 85%, was missed."], "members": [{"member": "1-hydroxyethane-1,1-diphosphonate, as C₂H₆O₇P₂²⁻", "note": "[Ca(H₂O)₉]²⁺ + C₂H₆O₇P₂²⁻ ⇌ [Ca(C₂H₆O₇P₂)(H₂O)₅] + 4 H₂O.", "ωB97M-V": 14.6, "PBE0-D3(BJ)": 16.6, "r²SCAN-D4": 14.4, "LC-ωPBE-D3(BJ)": 17.3}, {"member": "L-tartrate, as C₄H₄O₆²⁻", "note": "[Ca(H₂O)₉]²⁺ + C₄H₄O₆²⁻ ⇌ [Ca(C₄H₄O₆)(H₂O)₅] + 4 H₂O.", "ωB97M-V": 10.2, "PBE0-D3(BJ)": 10.6, "r²SCAN-D4": 9.4, "LC-ωPBE-D3(BJ)": 11.7}, {"member": "catecholate, as C₆H₄O₂²⁻", "note": "[Ca(H₂O)₉]²⁺ + C₆H₄O₂²⁻ ⇌ [Ca(C₆H₄O₂)(H₂O)₆] + 3 H₂O.", "ωB97M-V": 16.4, "PBE0-D3(BJ)": 18.9, "r²SCAN-D4": 17.5, "LC-ωPBE-D3(BJ)": 18.7}, {"member": "malonate, as C₃H₂O₄²⁻", "note": "[Ca(H₂O)₉]²⁺ + C₃H₂O₄²⁻ ⇌ [Ca(C₃H₂O₄)(H₂O)₇] + 2 H₂O.", "ωB97M-V": 10.4, "PBE0-D3(BJ)": 11.2, "r²SCAN-D4": 11.2, "LC-ωPBE-D3(BJ)": 10.6}, {"member": "oxalate, as C₂O₄²⁻", "note": "[Ca(H₂O)₉]²⁺ + C₂O₄²⁻ ⇌ [Ca(C₂O₄)(H₂O)₆] + 3 H₂O.", "ωB97M-V": 12.6, "PBE0-D3(BJ)": 12.4, "r²SCAN-D4": 12.0, "LC-ωPBE-D3(BJ)": 13.3}, {"member": "phosphate, as HPO₄²⁻", "note": "[Ca(H₂O)₉]²⁺ + HPO₄²⁻ ⇌ [Ca(HPO₄)(H₂O)₇] + 2 H₂O.", "ωB97M-V": 11.6, "PBE0-D3(BJ)": 13.3, "r²SCAN-D4": 13.0, "LC-ωPBE-D3(BJ)": 12.8}, {"member": "sulfate, as SO₄²⁻", "note": "[Ca(H₂O)₉]²⁺ + SO₄²⁻ ⇌ [Ca(SO₄)(H₂O)₇] + 2 H₂O.", "ωB97M-V": 9.7, "PBE0-D3(BJ)": 10.8, "r²SCAN-D4": 10.7, "LC-ωPBE-D3(BJ)": 10.4}], "agreement": {"margin": 0.5, "all methods": {"on_each_member's_sign": {"agree": 7, "disagree": 0}, "on_each_pair's_order": {"agree": 17, "disagree": 3, "too_close_to_tell": 1}}, "PBE0-D3(BJ) against ωB97M-V": {"on_each_member's_sign": {"agree": 7, "disagree": 0}, "on_each_pair's_order": {"agree": 17, "disagree": 1, "too_close_to_tell": 3}, "mean_difference": 1.19, "mean_absolute_difference_as_percent_of_the_mean_size": 10.2, "mean_absolute_difference_in_changes_between_members_as_percent_of_their_mean_size": 39.2}, "r²SCAN-D4 against ωB97M-V": {"on_each_member's_sign": {"agree": 7, "disagree": 0}, "on_each_pair's_order": {"agree": 17, "disagree": 1, "too_close_to_tell": 3}, "mean_difference": 0.386, "mean_absolute_difference_as_percent_of_the_mean_size": 6.9, "mean_absolute_difference_in_changes_between_members_as_percent_of_their_mean_size": 36.0}, "LC-ωPBE-D3(BJ) against ωB97M-V": {"on_each_member's_sign": {"agree": 7, "disagree": 0}, "on_each_pair's_order": {"agree": 17, "disagree": 0, "too_close_to_tell": 4}, "mean_difference": 1.33, "mean_absolute_difference_as_percent_of_the_mean_size": 10.9, "mean_absolute_difference_in_changes_between_members_as_percent_of_their_mean_size": 37.0}}}, {"quantity": "the product's shortest bond from the centre to that ligand, in Å", "methods_and_checks": ["B3LYP-D4 in C-PCM water, with no outer waters. Each species' form was chosen by ωB97M-V, allowing for outer waters, and so needn't be its lowest without them, or in another method."], "members": [{"member": "1-hydroxyethane-1,1-diphosphonate, as C₂H₆O₇P₂²⁻", "note": "In [Ca(C₂H₆O₇P₂)(H₂O)₅].", "B3LYP-D4": 2.303}, {"member": "L-tartrate, as C₄H₄O₆²⁻", "note": "In [Ca(C₄H₄O₆)(H₂O)₅].", "B3LYP-D4": 2.409}, {"member": "catecholate, as C₆H₄O₂²⁻", "note": "In [Ca(C₆H₄O₂)(H₂O)₆].", "B3LYP-D4": 2.274}, {"member": "malonate, as C₃H₂O₄²⁻", "note": "In [Ca(C₃H₂O₄)(H₂O)₇].", "B3LYP-D4": 2.377}, {"member": "oxalate, as C₂O₄²⁻", "note": "In [Ca(C₂O₄)(H₂O)₆].", "B3LYP-D4": 2.374}, {"member": "phosphate, as HPO₄²⁻", "note": "In [Ca(HPO₄)(H₂O)₇].", "B3LYP-D4": 2.406}, {"member": "sulfate, as SO₄²⁻", "note": "In [Ca(SO₄)(H₂O)₇].", "B3LYP-D4": 2.436}]}]}